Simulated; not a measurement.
{"formula": "Hf3ZrCu2", "space_group": "P4mm", "property": "orbital make-up of the electronic states", "method": {"name": "r²SCAN, with Löwdin's projections of the states", "program": "our DFT code", "known_error": "In our tests on 61 crystals, our DFT code and VASP agreed within 0.05 eV on a centre and 1 point on a share nine times in ten, but another choice of orbitals often changes a share by 10 to 60% of itself, and typically moves a centre by 0.1 eV, or by 0.3 for an early metal's d and 0.7 for a metal's p."}, "notes": ["Our DFT code projects the states on free atoms' orbitals, made orthogonal by Löwdin's method, and our own script averages over energy, so counts and shares are approximate.", "A shell's centre is the mean energy of the middle 80% of its filled states, over all its element's atoms, and its marks are the means around their 10% and 90% points. Its count includes its share of the bonds, so a formally empty shell has one too.", "Energies are from the Fermi level, and states are counted down to −12 eV, or −17 for Hf 5d and Zr 4d. A shell may have gaps between its marks, so its centre is a mean and needn't be a level. Weight in a distant band can pull a mark far out, and the centre too.", "Densities of states are of both spins, and are converged to about 5%, except beside narrow peaks and in dips. Those at the Fermi level are averaged over about 0.1 eV, so beside a steep edge they take in its tail.", "The rest of the states lies in shells that aren't named, such as most elements' outer s, or in no orbital, as between the atoms. Most metals' empty p shells aren't projected on, so their neighbours' counts and shares take in part of that weight.", "These states are calculated without spin–orbit coupling, which would split Hf 5d."], "structure": {"cell": {"a": 3.17, "c": 11.177}, "sites": [["Hf", "1a", 0, 0, 0], ["Hf", "1a", 0, 0, 0.3083], ["Hf", "1b", 0.5, 0.5, 0.4952], ["Zr", "1b", 0.5, 0.5, 0.8087], ["Cu", "1a", 0, 0, 0.645], ["Cu", "1b", 0.5, 0.5, 0.1524]], "relaxed_in": "r²SCAN", "starting_structure": "a calculated one from the Open Quantum Materials Database"}, "values": {"filled_shells": {"Hf 5d": {"electrons_per_atom": 3.1, "centre_eV": -1.88, "lower_mark_eV": -4.3, "upper_mark_eV": -0.6}, "Zr 4d": {"electrons_per_atom": 3.2, "centre_eV": -1.68, "lower_mark_eV": -4.0, "upper_mark_eV": -0.5}, "Cu 3d": {"electrons_per_atom": 9.7, "centre_eV": -3.54, "lower_mark_eV": -4.1, "upper_mark_eV": -2.5}}, "states_at_the_fermi_level_per_eV_per_atom": 0.47, "mean_states_per_eV_per_atom_in_ranges_from_the_fermi_level": {"−1.5 to 0 eV": 0.92, "−0.3 to 0 eV": 0.39, "0 to 0.3 eV": 0.57, "0 to 1.5 eV": 0.74}, "shares_at_the_fermi_level_percent": {"Hf 5d": 42, "Zr 4d": 17, "Cu 3d": 4, "the rest": 37}, "states_at_the_fermi_level_per_eV_per_atom_of_its_element": {"Hf 5d": 0.39, "Zr 4d": 0.48, "Cu 3d": 0.061}}, "ground_state": {"method": "r²SCAN", "program": "our DFT code", "energy_above_hull_meV_per_atom": 0, "magnetic_order": "none"}, "notes_on_the_results": {"notes": ["Within 1.5 eV of the Fermi level the density of states, per eV and atom and averaged over about 0.1 eV, is highest (1.50) at −0.80 eV. It stays above half of that from −1.68 to −0.48 eV, which reaches beyond those 1.5 eV. Within 1.5 eV of the Fermi level it is lowest (0.38) at −0.20 eV."]}, "run_times": {"this_property": ["Our DFT code, r²SCAN single point with density of states (6 atoms, 484 k-points, 2,646-point k-mesh for the density of states): 85 s on 4 vCPUs (AMD EPYC)."]}}